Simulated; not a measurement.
{"formula": "SrMn2Sb2", "space_group": "P-3m1", "property": "surface energy and band edges", "of": {"face": "(2 0 -2 1)", "termination": "half a plane of Sr, with Mn at 0.10 Å beneath it as cut"}, "method": {"name": "r²SCAN+rVV10 on a slab, with HSE06 for the band edges that are marked so", "program": "dft", "known_error": "Magnets with a gap are untested, and on ten faces of other crystals ionisation energies were on average 0.8 eV too low in r²SCAN and 0.4 eV off in HSE06, and up to 1.7 and 1.1 too low."}, "notes": ["The slab was started in the crystal's magnetic order, and no other was tried at the face.", "The moments are sizes, for each element's outermost atoms, however deep those lie. Each is within a sphere whose radius is about 0.4 of its atom's shortest bond, so a change in that bond at the face changes the value by that alone.", "The cut leaves half of one plane on each side, and a face that ends in a whole plane can have very different values.", "The slab's atoms weren't shaken in DFT, so any distortion that orders the orbitals at the face may have been missed. In our tests with a U on six faces whose ions have a choice of orbitals, shaking lowered two surface energies, by 12 and 23%.", "The slab is bare and stoichiometric. A learned potential (PET-OMat) chose its cut and starting positions, from which r²SCAN+rVV10 relaxed it, with its middle held. A reconstruction may have been missed.", "The remaining notes are on the crystal's structure and ground state.", "Without a U, the gap in r²SCAN+rVV10 of a compound with moments on an open d shell can be several times too narrow.", "With spin–orbit coupling a gap in r²SCAN+rVV10 is usually too narrow, so it needn't be nearer the real one than the gap without.", "r²SCAN+rVV10 can choose the wrong magnetic order, or give one to a crystal that really has none."], "caution": "Some of these results are doubtful; see the notes after them.", "values": {"surface_energy_J_per_m2": 0.74, "ionisation_energy_eV": 3.28, "electron_affinity_eV": 2.9, "ionisation_energy_hse06_eV": 3.53, "electron_affinity_hse06_eV": 2.66, "gap_at_face_eV": 0.38, "tensile_surface_stress_averaged_over_directions_N_per_m": -0.3, "outer_atoms_move_out_from_slab_middle_A": {"Sr": -0.15}, "moment_within_spheres_of_topmost_atoms_μB": {"Mn": 4.18}, "their_moment_within_spheres_in_the_crystal_μB": {"Mn": 4.24}}, "structure": {"cell": {"a": 4.563, "c": 7.708}, "sites": [["Sr", "1a", 0, 0, 0], ["Mn", "2d", "1/3", "2/3", 0.3828], ["Sb", "2d", "1/3", "2/3", 0.7342]], "relaxed_in": "r²SCAN+rVV10", "starting_structure": "a calculated one from the Materials Project", "slab": {"atoms": 90, "thickness_A": 17.2, "surface_cell": {"a": 9.13, "b": 16.08, "gamma": 81.8}}}, "ground_state": {"method": "r²SCAN+rVV10", "program": "dft", "energy_above_hull_meV_per_atom": 0, "magnetic_order": "antiferromagnetic"}, "notes_on_the_results": {"notes": ["The cut breaks 6.9 Sr–Sb (3.34 Å) and 5.5 Mn–Sb (2.78 Å) bonds per nm², besides 2.8 Mn–Mn (3.19 Å) contacts, for the two new faces together.", "The values leave out spin–orbit coupling, which takes the crystal's gap from 0.38 to 0.26 eV, and can move both band edges.", "Another cut of this face, which the learned potential puts about as low or lower, wasn't calculated to the end or failed a check."]}, "run_times": {"this_property": ["The learned potential PET-OMat, first guess at the structure, which DFT may not use (5 atoms): 11 s on 4 vCPUs (AMD EPYC).", "The learned potential PET-OMat, screening and relaxations of candidate slabs, 3 runs (at most 96 atoms): from 61 s (1 face) to 2.7 min (12 faces) on 16 vCPUs (AMD EPYC), summing to 5.2 min.", "r²SCAN+rVV10 relaxation in a fixed cell, 7 runs (spin-polarised, cell with vacuum): from 49 s (30 atoms, 15 k-points, 2 steps) to 14 min (90 atoms, 6 k-points, 10 steps) on 16 vCPUs (AMD EPYC), summing to 34 min.", "r²SCAN+rVV10 single point, 14 runs (spin-polarised): from 17 s (20 atoms, 8 k-points, cell with vacuum) to 6.7 min (45 atoms, 48 k-points, cell with vacuum) on 16 vCPUs, summing to 26 min.", "r²SCAN+rVV10 single point, 2 runs (5 atoms, spin-polarised): 36 s (252 k-points) and 40 s (280 k-points) on 4 vCPUs (AMD EPYC).", "r²SCAN+rVV10 single point with band energies, 3 runs (spin-polarised, cell with vacuum): from 2.5 min (30 atoms, 28 k-points, bands at 26 k-points) to 14 min (90 atoms, 8 k-points, bands at 14 k-points) on 16 vCPUs (AMD EPYC), summing to 19 min.", "r²SCAN+rVV10 single point with band energies, 2 runs (5 atoms, bands at 1 k-point, spin-polarised): 8 s (75 k-points) and 11 s (196 k-points) on 4 vCPUs (AMD EPYC).", "HSE06 single point with band energies (5 atoms, 75 k-points, bands at 4 k-points, spin-polarised): 28 s on 16 vCPUs (AMD EPYC).", "HSE06 single point (5 atoms, 75 k-points, spin-polarised): 39 s on 16 vCPUs (AMD EPYC).", "HSE06 single point, 3 runs (spin-polarised, cell with vacuum): from 1.9 min (20 atoms, 8 k-points) to 4.8 min (60 atoms, 2 k-points) on 16 vCPUs (AMD EPYC), summing to 8.6 min.", "Together these used 25 vCPU-hours.", "These runs were for 4 cuts of its faces together."]}}